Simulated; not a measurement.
{"formula": "MgS", "space_group": "Fm-3m", "property": "the elastic constants, and the bulk, shear and Young's moduli", "method": {"name": "small strains, starting from the crystal as relaxed in r²SCAN", "program": "VASP 6.6.1", "run_in": "r²SCAN", "as_run": ["VASP strained the relaxed crystal, in r²SCAN."], "in_general": "The cell is strained slightly along each independent direction, its atoms are relaxed, and the elastic constants are read from the stresses, in the ground state's own method and magnetic order. The moduli are Hill's means for a dense polycrystal at 0 K. They say how a perfect crystal gives at first, and nothing of when it yields or breaks. Our DFT code, VASP or ABINIT gives the forces and stresses, and our own scripts fit the constants to them. Outside our DFT code they also relax the atoms, and they correct VASP's stress for its cutoff."}, "notes": ["VASP strained the relaxed crystal, in r²SCAN."], "structure": {"cell": {"a": 5.196}, "sites": [["Mg", "4a", 0, 0, 0], ["S", "4b", 0.5, 0.5, 0.5]], "relaxed_in": "r²SCAN", "starting_structure": "a measured one from the Crystallography Open Database"}, "values": {"bulk_modulus_in_GPa": 81, "shear_modulus_in_GPa": 58, "Young's_modulus_in_GPa": 140}, "notes_on_the_results": {"notes": ["Elastic constants in GPa (atoms relaxed under strains of about 1%): C₁₁ = 153, C₁₂ = 44.7, C₄₄ = 60.9.", "A polycrystal, by Hill's mean: bulk modulus 80.7 GPa, shear modulus 58.0 GPa, Young's modulus 140 GPa, Poisson's ratio 0.21."]}, "run_times": {"this_calculation": ["The learned potential PET-OMat, finite-difference Hessian to precondition DFT's relaxation, 2 runs (2 atoms): 1 s each on 4 vCPUs (AMD EPYC).", "VASP, r²SCAN relaxation in a fixed cell for the elastic constants, 2 runs (2 atoms, 8×8×8 k-mesh, 1 step): 30 to 32 s each on 4 vCPUs (AMD EPYC).", "Together these used 4.3 vCPU-minutes."]}}